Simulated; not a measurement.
{"formula": "Sc2MgPt2", "space_group": "Immm", "property": "plasma frequency and Fermi velocity", "method": {"name": "r²SCAN", "program": "The DFT code and BoltzTraP2 26.3.1", "known_error": "In our tests on 28 metals, its plasma frequencies missed the measured ones by 13% in the median and were mostly too high, most of all in the magnets Fe and FeSn, at 1.7 and 2.6 times the measured."}, "notes": ["BoltzTraP2 interpolated the bands from 911 irreducible k-points. The sums over the Fermi surface are at 300 K, without spin–orbit coupling. The plasma frequency is Drude's, unscreened. All electrons are taken to have one mean free path λ, which isn't calculated. Correlations that make electrons heavier are left out."], "caution": "The crystal's structure or ground state is in some doubt; see the notes after the results.", "values": {"plasma_frequency_eV": 4.29, "rms_fermi_velocity_1e5_m_per_s": 4.09, "resistivity_times_mean_free_path_1e-16_ohm_m2": 12.4, "lowest_plasma_frequency_eV": 2.91, "highest_plasma_frequency_eV": 5.94, "resistivity_times_mean_free_path_along_best_axis_1e-16_ohm_m2": 7.16, "resistivity_times_mean_free_path_along_worst_axis_1e-16_ohm_m2": 20.8}, "structure": {"cell": {"a": 4.351, "b": 5.652, "c": 7.653}, "sites": [["Sc", "4i", 0, 0, 0.2998], ["Mg", "2b", 0, 0.5, 0.5], ["Pt", "4g", 0, 0.2666, 0]], "relaxed_in": "r²SCAN", "starting_structure": "a calculated one from the Alexandria database"}, "ground_state": {"method": "r²SCAN", "program": "dft", "energy_above_hull_meV_per_atom": 35, "magnetic_order": "none"}, "notes_on_the_results": {"notes": ["The plasma frequency is 5.94 eV along a, 3.38 along c and 2.91 along b, with a root mean square of 4.29. On their own k-mesh, these sums have 0.79 states per eV and atom at the Fermi level.", "The resistivity times λ is 7.16 × 10⁻¹⁶ Ω m² along a, 18.3 along c and 20.8 along b, with a harmonic mean of 12.4.", "The remaining notes are on the crystal's structure and ground state.", "Another structure of this formula, one from OQMD in space group P4/mbm, lies 15 meV per atom below the crystal."]}, "run_times": {"this_property": ["r²SCAN single point with band energies, 4 runs (5 atoms, 576 k-points): from 21 s (bands at 136 k-points) to 35 s (bands at 320 k-points) on 4 vCPUs (Intel Xeon), summing to 1.9 min.", "r²SCAN single point with band energies (5 atoms, 576 k-points, bands at 911 k-points): 6 s on 16 vCPUs (AMD EPYC).", "BoltzTraP2, band interpolation and Boltzmann transport, 3 runs (5 atoms, 4 bands): from 4 s (136 irreducible k-points) to 6 s (911 irreducible k-points) on 4 vCPUs (AMD EPYC), summing to 15 s.", "Together these used 10 vCPU-minutes."]}}